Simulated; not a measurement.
{"formula": "Cs2TeS2", "space_group": "Cmc2_1", "property": "Bader charges", "method": {"name": "r²SCAN+rVV10, with Bader's analysis of the density", "program": "our DFT code", "known_error": "In our tests on over 100 crystals, our DFT code's and VASP's mean charges of an element differed by 0.01 e in the median, and by about 0.3 e at most, in perchlorates, where our DFT code's match a calculation with all the electrons."}, "notes": ["A Bader charge is not an oxidation state: in a salt it's usually smaller, and in an alloy it also counts how the atoms share the space.", "Our own script averages the atoms' charges, and gives any maximum of the density on a bond between two like atoms of a non-metal or metalloid to those atoms.", "The values leave out spin–orbit coupling.", "The remaining notes are on the crystal's structure and ground state.", "The gap in r²SCAN+rVV10 is typically 20 to 30% too narrow, by our tests."], "values": {"mean_charges_e": {"Cs": 0.78, "Te": 0.37, "S": -0.97}, "mean_basin_volumes_Å3": {"Cs": 37.6, "Te": 35.6, "S": 33.5}}, "structure": {"cell": {"a": 7.736, "b": 11.32, "c": 8.122}, "sites": [["Cs", "4a", 0, 0.0687, 0], ["Cs", "4a", 0, 0.3979, 0.196], ["Te", "4a", 0, 0.2803, 0.6526], ["S", "8b", 0.2377, 0.3344, 0.8304]], "relaxed_in": "r²SCAN+rVV10", "starting_structure": "a calculated one, made by putting other elements into a structure from the Materials Project or the Crystallography Open Database and relaxing it with the learned potential PET-OMat"}, "ground_state": {"method": "r²SCAN+rVV10", "program": "our DFT code", "energy_above_hull_meV_per_atom": 0, "magnetic_order": "none"}, "run_times": {"this_property": ["Our DFT code, r²SCAN+rVV10 single point with Bader charges (10 atoms, 128 k-points): 31 s on 4 vCPUs (Intel Xeon)."]}}